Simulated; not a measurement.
{"material": "amorphous Al₂O₃", "defect": "Re in place of Al", "method": "These results are calculated by density functional theory, in the hybrid HSE06 unless a key names another functional. The film is modelled by 6 periodic cells, with no surface, which were chosen from 8 for a low energy and a wide gap. First the learned potential PET-MAD-S 1.6 quenched them from the melt at about 60 K/ps, with springs to keep hot anions from pairing. r²SCAN then aged each by keeping whichever of over 100 local disturbances lowered it, and r²SCAN+rVV10 relaxed it to zero stress. Plain r²SCAN then relaxed its atoms once more. Each site is a random Al atom of a cell. The film only relaxes about the defect, and isn't melted or annealed with it, so an impurity that was there during growth may be bonded otherwise. Our plane-wave PAW DFT code relaxed each charge at fixed volume and spin, first in r²SCAN (500 eV) from distorted starts and from the neighbouring charges' structures, and then in HSE06 (450 eV) from the best of those, at the k-point (¼, ¼, ¼), with Γ too for the band edges. Spin–orbit coupling and zero-point motion are left out. Charged cells have Kumagai and Oba's correction, and vertical levels that of Gake et al., both in our own code, with the film's dielectric constants from perturbation theory in r²SCAN, at Γ in one to three of its cells.", "known_error": "In our tests, mostly on vacancies, H and main-group guests in oxides and nitrides, a site's thermodynamic level in HSE06 moved by 0.05 eV in VASP at the same structures (root mean square), by 0.2 in a cell four times as large, and by 0.2 with 60% more starts, which moved a mean of six sites by 0.1. Most hardly moved, and a few by 1 eV or more. Those starts moved HSE06's vertical levels by 0.4 eV, and formation energies in both HSE06 and r²SCAN by 0.2, apart from two sites in Si₃N₄. Where we compared them, HSE06's gaps of such cells lay from about 1.5 eV under measured ones (SiO₂ and AlN) to about 1 over (Nb₂O₅), so whether a level near an edge is in a real film's gap isn't settled.", "check_against_measurements": "In HSE06, eleven vertical levels in amorphous oxides were 0.9 eV from measured absorption, photoemission and detrapping energies (root mean square), which misses our bar of 0.6, though an absorption also has the attraction that these leave out. The error in a change was 1.2 eV, against 2.1 for predicting none. HSE06's thermodynamic levels in two silicate glasses failed against redox potentials in melts: under 80% of pairs were in order, and changes were worse than predicting none. A melt compensates each charge and these cells don't, and the errors follow the defect's charge, by about 1 eV for each unit.", "definitions": "A level is the Fermi level at which two relaxed charges are equal in energy, whatever barrier lies between them. A vertical level keeps the atoms of its first charge, and has no attraction between electron and hole. Each method's edges are its own highest filled and lowest empty levels of the same cell with nothing added. They can be tail states, and they and the film's own traps can lie on the miscoordinated atoms that a fast quench leaves. U is the level at which a charge gains an electron less that at which it loses one. It is given only at sites where every carrier is on or beside the defect, and the spin on the Re changes in both steps with no bond between anions made or broken, so its mean needn't be the difference of the mean levels. A carrier counts as spread if under about half of it lies in a sphere of 15 atoms' volume. So small a cell can't hold a shallow, hydrogen-like state. A state with no unpaired electron is spin-restricted. Each method has its own state of each charge, which is the lowest that it found, except that one with a spread carrier has to be 0.7 eV lower to count, and one with a carrier trapped elsewhere 0.5 eV. Charges that weren't tried can be lower, as the film itself can trap further carriers. A bond is any contact within 0.45 Å of the covalent radii's sum that no third atom bridges at over 80°. Formation energies have the Fermi level at the method's own valence edge, and exchange atoms with hcp Re and fcc Al. They leave out what the glass itself gained, where undoing the defect shows a gain. If the Re held all the change, its formal valence would be the charge plus 3. An atom's spin or share is that in its Voronoi cell.", "charges_tried": ["+3", "+2", "+1", "0", "−1"], "charges_left_out_as_too_large_for_the_cell": ["+4"], "site": "5 of 6", "place_angstrom": [0.52, 2.79, 3.82], "bonds_of_the_Al_that_was_there_in_r2scan": "O at 1.80, O at 1.87, O at 1.88, O at 1.88, O at 2.06, O at 2.07 Å", "the_host_cells_atoms_by_number_of_bonds_in_r2scan": {"Al": {"4": 24, "5": 18, "6": 2}, "O": {"2": 4, "3": 58, "4": 4}}, "structure_before_relaxing_made_from_the_r2scan_host": {"lattice_angstrom": [[10.76, 0.053, -0.124], [0.053, 10.451, 0.085], [-0.123, 0.085, 10.452]], "positions_angstrom": {"Al1": [5.57, 2.21, 2.63], "Al2": [6.56, 7.58, 10.44], "Al3": [8.26, 2.24, 7.97], "Al4": [1.29, 0.27, 4.81], "Al5": [3.82, 8.8, 1.04], "Al6": [1.55, 2.89, 6.32], "Al7": [9.18, 9.46, 0.87], "Al8": [4.74, 8.93, 8.48], "Al9": [1.46, 7.59, 5.53], "Al10": [5.71, 5.03, 8.74], "Al11": [4.79, 2.95, 6.31], "Al12": [7.01, 4.79, 1.19], "Al13": [9.42, 7.19, 7.05], "Al14": [5.37, 8.27, 4.06], "Al15": [2.75, 3.85, 2.06], "Al16": [10.48, 10.25, 8.64], "Al17": [10.44, 5.08, 5.86], "Al18": [2.83, 6.94, 2.74], "Al19": [4.54, 10.47, 5.92], "Al20": [7.46, 10.22, 8.78], "Al21": [10.41, 4.63, 1.31], "Al22": [8.62, 9.51, 6.16], "Al23": [3.4, 6.16, 10.21], "Al24": [3.14, 4.82, 4.74], "Al25": [3.12, 3.59, 9.37], "Al26": [5.78, 2.25, 10.0], "Al27": [2.93, 1.21, 8.31], "Al28": [8.92, 5.18, 9.27], "Al29": [6.13, 7.31, 6.44], "Al30": [8.54, 0.95, 3.16], "Al31": [6.01, 5.14, 3.85], "Al32": [3.06, 6.56, 7.48], "Al33": [6.32, 10.14, 1.97], "Al34": [1.05, 0.19, 1.58], "Al35": [1.97, 8.87, 8.66], "Al36": [7.49, 4.44, 6.65], "Al37": [0.41, 7.01, 9.93], "Al38": [7.26, 1.35, 5.45], "Al39": [3.32, 0.72, 3.01], "Al40": [8.61, 3.69, 3.66], "Al41": [7.81, 7.52, 2.64], "Al42": [0.09, 2.44, 9.64], "Al43": [0.0, 8.19, 3.4], "O44": [5.49, 1.46, 5.67], "O45": [1.37, 1.04, 3.14], "O46": [6.76, 8.82, 3.2], "O47": [6.01, 1.39, 1.1], "O48": [0.59, 1.65, 5.54], "O49": [2.71, 6.13, 5.79], "O50": [1.42, 7.17, 3.69], "O51": [3.29, 5.27, 3.04], "O52": [8.05, 2.66, 6.27], "O53": [7.42, 4.56, 4.71], "O54": [8.45, 0.11, 4.7], "O55": [7.04, 1.45, 9.08], "O56": [8.14, 3.91, 8.41], "O57": [0.55, 8.76, 9.71], "O58": [2.18, 8.19, 7.05], "O59": [5.66, 6.67, 4.78], "O60": [8.12, 8.06, 0.96], "O61": [2.06, 6.72, 9.09], "O62": [5.58, 8.93, 0.88], "O63": [3.78, 5.03, 8.49], "O64": [10.69, 9.37, 1.88], "O65": [9.83, 6.63, 8.74], "O66": [9.94, 9.14, 7.24], "O67": [5.09, 0.41, 3.1], "O68": [5.96, 3.98, 10.24], "O69": [1.73, 2.61, 9.02], "O70": [7.2, 2.04, 3.66], "O71": [0.63, 9.15, 4.82], "O72": [3.06, 0.19, 4.79], "O73": [4.6, 7.49, 7.51], "O74": [3.69, 2.42, 2.53], "O75": [8.96, 9.92, 9.63], "O76": [0.31, 1.04, 0.32], "O77": [3.44, 9.02, 9.66], "O78": [9.87, 1.58, 8.32], "O79": [6.56, 5.89, 7.41], "O80": [1.49, 0.12, 8.21], "O81": [6.68, 6.2, 2.35], "O82": [2.82, 10.17, 1.64], "O83": [3.09, 4.43, 0.42], "O84": [3.17, 2.38, 6.88], "O85": [5.46, 9.03, 5.64], "O86": [3.96, 8.22, 3.06], "O87": [7.87, 7.94, 6.38], "O88": [8.11, 0.08, 1.75], "O89": [8.69, 4.37, 1.95], "O90": [10.12, 4.03, 10.1], "O91": [0.2, 6.18, 1.0], "O92": [7.58, 5.92, 10.23], "O93": [5.14, 6.53, 10.01], "O94": [4.21, 10.43, 7.67], "O95": [2.98, 7.2, 1.03], "O96": [8.94, 5.47, 6.64], "O97": [10.19, 4.22, 4.36], "O98": [4.72, 4.14, 5.0], "O99": [0.75, 4.2, 7.04], "O100": [7.59, 0.22, 7.0], "O101": [0.03, 6.78, 6.06], "O102": [9.26, 7.51, 3.5], "O103": [5.93, 3.94, 2.46], "O104": [5.82, 3.59, 7.51], "O105": [4.11, 2.1, 9.4], "O106": [0.99, 3.67, 2.22], "O107": [6.44, 8.82, 8.99], "O108": [2.01, 3.51, 4.68], "O109": [9.7, 2.19, 3.15], "Re110": [0.52, 2.79, 3.82]}}, "gap_in_hse06_ev": 5.31, "gap_in_r2scan_ev": 4.22, "levels": [{"charges": "+3/+2", "above_valence_edge_in_hse06_ev": 0.94, "below_conduction_edge_in_hse06_ev": 4.37, "above_valence_edge_in_r2scan_ev": 0.29}, {"charges": "+2/+1", "above_valence_edge_in_hse06_ev": 1.79, "below_conduction_edge_in_hse06_ev": 3.52, "above_valence_edge_in_r2scan_ev": 1.19}, {"charges": "+1/0", "above_valence_edge_in_hse06_ev": 3.69, "below_conduction_edge_in_hse06_ev": 1.62, "above_valence_edge_in_r2scan_ev": 2.96}, {"charges": "0/−1", "above_valence_edge_in_hse06_ev": 4.95, "below_conduction_edge_in_hse06_ev": 0.36, "above_valence_edge_in_r2scan_ev": 4.04}], "vertical_levels": [{"from_charge": "+3", "to_charge": "+2", "above_valence_edge_in_hse06_ev": 2.32, "below_conduction_edge_in_hse06_ev": 2.99}, {"from_charge": "+2", "to_charge": "+3", "above_valence_edge_in_hse06_ev": -0.54, "below_conduction_edge_in_hse06_ev": 5.85, "notes_on_hse06": ["Here it lies within the valence band."]}, {"from_charge": "+2", "to_charge": "+1", "above_valence_edge_in_hse06_ev": 3.12, "below_conduction_edge_in_hse06_ev": 2.19}, {"from_charge": "+1", "to_charge": "+2", "above_valence_edge_in_hse06_ev": -0.11, "below_conduction_edge_in_hse06_ev": 5.42, "notes_on_hse06": ["Here it lies within the valence band."]}, {"from_charge": "+1", "to_charge": "0", "above_valence_edge_in_hse06_ev": 4.92, "below_conduction_edge_in_hse06_ev": 0.39}, {"from_charge": "0", "to_charge": "+1", "above_valence_edge_in_hse06_ev": 2.39, "below_conduction_edge_in_hse06_ev": 2.93}, {"from_charge": "0", "to_charge": "−1", "above_valence_edge_in_hse06_ev": 6.18, "below_conduction_edge_in_hse06_ev": -0.86, "notes_on_hse06": ["Here it lies within the conduction band."]}, {"from_charge": "−1", "to_charge": "0", "above_valence_edge_in_hse06_ev": 3.57, "below_conduction_edge_in_hse06_ev": 1.74}], "u_by_charge_in_hse06_ev": {"+2": 0.85, "+1": 1.9, "0": 1.26}, "states_in_hse06": [{"charge": "+3", "unpaired_electrons": 1, "carriers": "on or beside the defect", "lowest_of_the_charges_tried_at_fermi_levels": "below 0.94 eV", "formation_energy_in_r2scan_ev": 3.13, "correction_included_in_hse06_ev": 2.36, "bonds_of_the_added_Re": "O at 1.75, O at 1.81, O at 1.87, O at 1.99, O at 2.03, O at 2.06 Å", "atoms_with_most_spin": [{"atom": "Re110", "spin": 0.72}, {"atom": "O45", "spin": 0.14, "from_the_added_atom_angstrom": 1.9, "bonds": "Al at 1.82, Re at 1.87, Al at 1.92 Å"}], "unpaired_electrons_tried_in_either_method": [1, 3], "starts": {"HSE06": 1, "r²SCAN": 16}, "largest_force_ev_per_angstrom": 0.029, "relaxed_positions_of_atoms_that_moved_over_0.15_angstrom": {"Al3": [8.17, 2.34, 8.1], "Al4": [1.15, -0.23, 6.08], "Al6": [1.55, 2.72, 6.91], "Al10": [6.22, 5.06, 8.89], "Al13": [9.32, 6.83, 6.96], "Al16": [10.52, 10.52, 8.82], "Al17": [10.61, 5.05, 5.65], "Al19": [4.66, 10.48, 5.79], "Al22": [8.89, 9.63, 6.22], "Al24": [2.9, 4.82, 4.91], "Al27": [3.36, 1.04, 8.23], "Al28": [8.95, 5.24, 9.41], "Al29": [6.25, 7.41, 6.44], "Al31": [5.89, 5.15, 3.94], "Al32": [3.19, 6.47, 7.45], "Al34": [1.12, 0.08, 1.42], "Al39": [3.26, 0.59, 3.16], "Al40": [8.39, 3.69, 3.69], "O45": [1.4, 0.98, 2.98], "O48": [0.74, 1.62, 5.67], "O49": [2.76, 6.39, 5.74], "O51": [3.1, 5.24, 3.13], "O56": [8.01, 4.05, 8.54], "O57": [0.58, 8.89, 9.61], "O58": [2.04, 8.65, 6.82], "O61": [2.09, 6.95, 8.9], "O63": [3.6, 5.05, 8.49], "O66": [10.39, 9.93, 7.09], "O69": [1.47, 3.04, 8.72], "O70": [7.35, 2.11, 3.7], "O72": [3.02, 0.15, 4.94], "O76": [0.56, 0.95, 0.03], "O77": [3.47, 9.17, 9.59], "O78": [9.81, 1.8, 8.41], "O79": [6.88, 6.06, 7.44], "O80": [1.74, 0.35, 7.99], "O84": [3.29, 2.38, 6.98], "O85": [5.62, 9.04, 5.62], "O87": [8.16, 8.04, 6.43], "O91": [0.13, 6.18, 0.85], "O94": [4.56, 10.39, 7.61], "O96": [9.18, 5.12, 6.59], "O97": [10.13, 3.96, 4.33], "O98": [4.54, 4.23, 5.07], "O99": [1.4, 4.33, 6.26], "O104": [5.85, 3.82, 7.49], "O108": [2.1, 3.27, 4.28], "O109": [9.82, 1.93, 3.01], "Re110": [0.63, 2.44, 3.86]}}, {"charge": "+2", "unpaired_electrons": 2, "carriers": "on or beside the defect", "lowest_of_the_charges_tried_at_fermi_levels": "above 0.94 eV and below 1.79 eV", "formation_energy_in_r2scan_ev": 3.41, "correction_included_in_hse06_ev": 1.1, "bonds_of_the_added_Re": "O at 1.86, O at 1.88, O at 1.94, O at 2.00, O at 2.04, O at 2.08 Å", "atoms_with_most_spin": [{"atom": "Re110", "spin": 1.46}, {"atom": "O45", "spin": 0.1, "from_the_added_atom_angstrom": 1.9, "bonds": "Al at 1.80, Re at 1.88, Al at 1.97 Å"}], "other_minima": [{"uncorrected_energy_over_this_in_hse06_ev": 0.05, "unpaired_electrons": 2}], "unpaired_electrons_tried_in_either_method": [0, 2], "starts": {"HSE06": 2, "r²SCAN": 16}, "largest_force_ev_per_angstrom": 0.041, "relaxed_positions_of_atoms_that_moved_over_0.15_angstrom": {"Al4": [1.12, -0.23, 6.1], "Al6": [1.56, 2.81, 6.81], "Al10": [5.9, 5.09, 8.8], "Al13": [9.31, 6.94, 6.99], "Al16": [10.56, 10.48, 8.81], "Al22": [8.84, 9.64, 6.22], "Al27": [3.24, 1.12, 8.26], "Al32": [3.16, 6.44, 7.47], "Al39": [3.25, 0.63, 3.19], "O45": [1.35, 1.09, 3.01], "O48": [0.75, 1.57, 5.75], "O58": [2.06, 8.56, 6.83], "O61": [2.1, 6.86, 8.94], "O66": [10.36, 9.84, 7.08], "O69": [1.68, 2.77, 8.82], "O72": [3.01, 0.15, 4.94], "O76": [0.52, 0.93, 0.06], "O78": [9.87, 1.75, 8.37], "O79": [6.68, 6.01, 7.44], "O80": [1.7, 0.23, 8.02], "O84": [3.3, 2.42, 6.97], "O87": [8.07, 8.07, 6.5], "O94": [4.45, 10.41, 7.65], "O96": [8.96, 5.33, 6.5], "O99": [0.85, 4.33, 6.99], "O108": [2.02, 3.49, 4.85], "Re110": [0.67, 2.56, 3.97]}}, {"charge": "+1", "unpaired_electrons": 3, "carriers": "on or beside the defect", "lowest_of_the_charges_tried_at_fermi_levels": "above 1.79 eV and below 3.69 eV", "formation_energy_in_r2scan_ev": 4.6, "correction_included_in_hse06_ev": 0.45, "bonds_of_the_added_Re": "O at 1.94, O at 1.97, O at 1.98, O at 2.02, O at 2.08, O at 2.08 Å", "atoms_with_most_spin": [{"atom": "Re110", "spin": 2.23}, {"atom": "O108", "spin": 0.15, "from_the_added_atom_angstrom": 2.0, "bonds": "Al at 1.72, Al at 1.89, Re at 1.98 Å"}, {"atom": "O109", "spin": 0.14, "from_the_added_atom_angstrom": 1.9, "bonds": "Al at 1.71, Re at 1.94, Al at 1.95 Å"}, {"atom": "O97", "spin": 0.12, "from_the_added_atom_angstrom": 2.0, "bonds": "Al at 1.77, Al at 1.86, Re at 1.97 Å"}], "unpaired_electrons_tried_in_either_method": [1, 3], "starts": {"HSE06": 1, "r²SCAN": 14}, "largest_force_ev_per_angstrom": 0.039, "relaxed_positions_of_atoms_that_moved_over_0.15_angstrom": {"Al6": [1.56, 2.89, 6.59], "O69": [1.72, 2.67, 8.81], "O76": [0.47, 1.19, 0.37], "O108": [2.07, 3.55, 4.9]}}, {"charge": "0", "unpaired_electrons": 2, "carriers": "on or beside the defect", "lowest_of_the_charges_tried_at_fermi_levels": "above 3.69 eV and below 4.95 eV", "formation_energy_in_r2scan_ev": 7.55, "bonds_of_the_added_Re": "O at 1.98, O at 2.01, O at 2.07, O at 2.09, O at 2.13, O at 2.17 Å", "atoms_with_most_spin": [{"atom": "Re110", "spin": 1.53}, {"atom": "O109", "spin": 0.13, "from_the_added_atom_angstrom": 2.0, "bonds": "Al at 1.71, Al at 1.86, Re at 1.98 Å"}, {"atom": "O108", "spin": 0.12, "from_the_added_atom_angstrom": 2.0, "bonds": "Al at 1.72, Al at 1.82, Re at 2.01 Å"}], "other_minima": [{"uncorrected_energy_over_this_in_hse06_ev": 0.85, "unpaired_electrons": 4}], "unpaired_electrons_tried_in_either_method": [0, 2, 4], "starts": {"HSE06": 2, "r²SCAN": 14}, "largest_force_ev_per_angstrom": 0.04, "relaxed_positions_of_atoms_that_moved_over_0.15_angstrom": {"Al40": [8.68, 3.91, 3.6], "O45": [1.36, 0.87, 3.14], "O48": [0.65, 1.53, 5.69], "O70": [7.01, 1.88, 3.7], "O97": [10.23, 4.43, 4.29], "O106": [1.01, 3.81, 2.15], "O108": [2.19, 3.47, 4.78], "O109": [9.49, 2.3, 3.14]}}, {"charge": "−1", "unpaired_electrons": 1, "carriers": "on or beside the defect", "lowest_of_the_charges_tried_at_fermi_levels": "above 4.95 eV", "formation_energy_in_r2scan_ev": 11.59, "correction_included_in_hse06_ev": -0.01, "bonds_of_the_added_Re": "O at 2.07, O at 2.10, O at 2.12, O at 2.14, O at 2.17, O at 2.29 Å", "atoms_with_most_spin": [{"atom": "Re110", "spin": 0.82}], "other_minima": [{"uncorrected_energy_over_this_in_hse06_ev": 0.95, "unpaired_electrons": 3, "carriers": "some away from the defect"}], "unpaired_electrons_tried_in_either_method": [1, 3, 5], "starts": {"HSE06": 2, "r²SCAN": 13}, "largest_force_ev_per_angstrom": 0.046, "relaxed_positions_of_atoms_that_moved_over_0.15_angstrom": {"Al4": [1.17, 0.37, 4.75], "Al13": [9.46, 7.31, 7.15], "Al16": [10.52, 10.33, 8.79], "Al17": [10.49, 5.14, 6.0], "Al28": [8.92, 5.21, 9.03], "Al34": [1.06, 0.04, 1.4], "Al40": [8.78, 4.03, 3.6], "O45": [1.4, 0.88, 2.94], "O48": [0.63, 1.56, 5.89], "O67": [4.96, 0.27, 3.03], "O70": [6.92, 1.75, 3.72], "O76": [0.28, 0.91, 0.16], "O82": [2.83, 10.08, 1.51], "O84": [3.21, 2.46, 7.04], "O89": [8.77, 4.63, 1.89], "O92": [7.52, 5.91, 10.07], "O96": [9.02, 5.45, 6.92], "O97": [10.27, 4.42, 4.44], "O106": [0.95, 3.62, 2.02], "O108": [2.23, 3.42, 4.83], "O109": [9.36, 2.42, 3.08], "Re110": [0.54, 2.64, 3.88]}}]}